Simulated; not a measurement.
{"formula": "Sr2Bi2O2Te3", "space_group": "C2/m", "property": "effective masses", "method": {"name": "r²SCAN+rVV10 without spin–orbit coupling or phonons, as the bare bands' conductivity masses, averaged over each edge's carriers at 300 K", "program": "The DFT code and BoltzTraP2 26.3.1"}, "notes": ["A carrier's mass is the harmonic mean over directions.", "The distance to the next band is the least at one k-point, among the states within 0.1 eV of the edge.", "Spin–orbit coupling on its heavy atoms can change the masses markedly.", "Coordinates of k are in the reciprocal axes of the conventional cell.", "The remaining notes are on the crystal's structure and ground state.", "Without spin–orbit coupling, the gap in r²SCAN+rVV10 of a compound of Pb, Bi or Po can be far wider than the real one, as it is in PbTe and Bi₂Te₃.", "With spin–orbit coupling a gap in r²SCAN+rVV10 is usually too narrow, so it needn't be nearer the real one than the gap without."], "caution": "Some of these results are doubtful; see the notes after them.", "structure": {"cell": {"a": 14.221, "b": 4.276, "c": 9.644, "beta": 121.12}, "sites": [["Sr", "4i", 0.1212, 0, 0.4098], ["Bi", "4i", 0.3101, 0, 0.8599], ["O", "4i", 0.3119, 0, 0.6419], ["Te", "2a", 0, 0, 0], ["Te", "4i", 0.3726, 0, 0.2793]], "relaxed_in": "r²SCAN+rVV10", "starting_structure": "a calculated one, made by putting other elements into a structure from the Materials Project or the Crystallography Open Database and relaxing it with the learned potential PET-OMat"}, "values": {"electron_mass_mₑ": 0.35, "electron_masses_by_direction_mₑ": {"at 9° from the normal to the bc plane": 0.18, "along b": 0.34, "at 9° from c": 3.7}, "electron_density_of_states_mass_mₑ": 1.3, "effective_density_of_conduction_states_at_300_K_per_cm3": 3.6e+19, "conduction_bottom_at": "near k = (0.93, 0.31, 0.07)", "distance_to_the_next_conduction_band_eV": 0.82, "hole_mass_mₑ": 0.34, "hole_masses_by_direction_mₑ": {"at 5° from the normal to the bc plane": 0.2, "along b": 0.32, "at 5° from c": 1.2}, "hole_density_of_states_mass_mₑ": 0.79, "effective_density_of_valence_states_at_300_K_per_cm3": 1.8e+19, "valence_top_at": "zone-boundary point k = (1, 0, 0)", "distance_to_the_next_valence_band_eV": 0.67}, "ground_state": {"method": "r²SCAN+rVV10", "program": "dft", "energy_above_hull_meV_per_atom": 0, "magnetic_order": "none"}, "notes_on_the_results": {"on_the_method": {"known_error": "Spin–orbit coupling takes much of this crystal's gap, so these masses can be far off, which our tests don't cover."}}, "run_times": {"this_property": ["r²SCAN+rVV10 single point with band energies, 6 runs (9 atoms, 48 k-points): from 10 s (bands at 122 k-points) to 12 s (bands at 320 k-points) on 16 vCPUs (AMD EPYC), summing to 68 s.", "r²SCAN+rVV10 single point with band energies (9 atoms, 48 k-points, bands at 1 k-point): 10 s on 4 vCPUs (AMD EPYC).", "BoltzTraP2, band interpolation and Boltzmann transport (9 atoms, 2 bands, 707 irreducible k-points): 23 s on 4 vCPUs (AMD EPYC).", "Together these used 20 vCPU-minutes."]}}